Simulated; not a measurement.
{"formula": "V4CNS2", "space_group": "P-3m1", "property": "magnetic ground state among collinear orders", "method": {"name": "r²SCAN", "program": "dft", "known_error": "On metals of V to Ni other than oxides and halides in our tests, it told rightly whether a magnet has a net moment or is an antiferromagnet in 82 of 96, made strong magnets' net moments 14% too large on average, and gave moments to 13 of 22 that have no magnetic order. Its competing phases and elements may have used any of our builds. Put on one zero, their energies agreed within 0.13 meV per atom in nine of ten, but about one magnetic run in fifty ended in another state."}, "notes": ["The moments are spins alone, and a site's is that within a sphere whose radius is about 0.4 of its atom's shortest bond.", "A label such as V1 counts that element's sites, in the structure's order.", "Plain r²SCAN's moments in the antiferromagnetic metals that we tested were about right where the measured ones are large, but 1 to 2 μB too high where those are about 2 μB or less. Plain r²SCAN also gives moments, small or large, to many metals that have no magnetic order."], "caution": "Some of these results are doubtful; see the notes after them.", "values": {"magnetic_order": "antiferromagnetic", "kind_of_order_is_decided_in_this_method": true, "net_moment_μB_per_formula_unit": 0.0, "site_moments_μB": {"V1": [0.16, -0.16], "V2": [1.39, -1.39]}, "list_of_orders": [{"order": "the ground state's order (spins opposed in all of the V2–V2 pairs at 2.58 Å, none of the V1–V1 pairs at 2.66 Å, all of the V2–V2 pairs at 4.07 Å and none of the V1–V2 pairs at 4.62 Å)", "energy_meV_per_magnetic_atom": -89}, {"order": "spins opposed in all of the V2–V2 pairs at 2.58 Å, all of the V1–V1 pairs at 2.66 Å, all of the V2–V2 pairs at 4.07 Å and none of the V1–V2 pairs at 4.62 Å", "energy_meV_per_magnetic_atom": -87}, {"order": "spins opposed in 2/3 of the V2–V2 pairs at 2.58 Å and none at 4.07 Å (0.9 μB on only half of the V)", "energy_meV_per_magnetic_atom": -17.5}, {"order": "parallel spins (0.2 to 0.5 μB on V)", "energy_meV_per_magnetic_atom": 0}]}, "structure": {"cell": {"a": 3.154, "c": 10.682}, "sites": [["V", "2d", "1/3", "2/3", 0.0911], ["V", "2d", "1/3", "2/3", 0.408], ["C", "1a", 0, 0, 0], ["N", "1b", 0, 0, 0.5], ["S", "2d", "1/3", "2/3", 0.753]], "relaxed_in": "r²SCAN", "starting_structure": "a calculated one from the Open Quantum Materials Database"}, "ground_state": {"method": "r²SCAN", "program": "dft", "energy_above_hull_meV_per_atom": 158}, "notes_on_the_results": {"notes": ["By their coarse meshes of k-points, the list's energies can be several meV off.", "Spins are opposed in all of the V2–V2 pairs at 2.68 Å and in none at 3.15 Å. The spins form (001) layers 2.0 to 8.7 Å apart, two up and two down. The pairs that N bridges at over 140° are V–N–V at 4.14 Å (180°), all opposed.", "This is the lowest state found from 20 collinear starts. The list's distances and energies, per magnetic atom, are from rougher runs with fewer k-points, on the structure relaxed from parallel spins. With the two compared states relaxed and with the full k-points, this state lies 123 meV per magnetic atom below parallel spins. The list leaves out further states, from −6.4 up. The atoms that count as magnetic here are half of the V."]}}